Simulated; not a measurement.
{"formula": "Rb2LiPbBr5", "space_group": "Cmc2_1", "property": "refractive index and optical absorption", "method": {"name": "r²SCAN+rVV10 by independent particles, moved to HSE06's gap, without excitons, local fields, phonons or spin–orbit coupling", "program": "dft", "known_error": "In our tests on 54 crystals with direct gaps over 1.2 eV, it missed the refractive index measured below the gap by 3% on average, while Abbe numbers were about a quarter too high, and absorption near the edge was often only half the measured."}, "notes": ["If p, d or f levels of Pb form a band edge, spin–orbit coupling mixes them, which can brighten a weak or forbidden transition, though not one that parity forbids, and can shrink the spread between polarisations.", "The onsets share the error of HSE06's gap. In our tests on ten halides of Tl or Pb, HSE06 without spin–orbit coupling missed the measured gap by 0.3 eV on average, either way.", "In our tests on five halides of Tl or Pb, HSE06's gap with the coupling was 0.4 to 1.0 eV narrower than the measured one.", "Coordinates of k are in the reciprocal axes of the conventional cell.", "The remaining notes are on the crystal's structure and ground state.", "Without spin–orbit coupling, the gap in r²SCAN+rVV10 of a halide of Tl or Pb is typically about 10% too narrow.", "With spin–orbit coupling a gap in r²SCAN+rVV10 is usually too narrow, so it needn't be nearer the real one than the gap without."], "caution": "Some of these results are doubtful; see the notes after them.", "structure": {"cell": {"a": 4.516, "b": 19.106, "c": 13.858}, "sites": [["Rb", "4a", 0, 0.1072, 0], ["Rb", "4a", 0, 0.1274, 0.3585], ["Li", "4a", 0, 0.4539, 0.2578], ["Pb", "4a", 0, 0.1984, 0.662], ["Br", "4a", 0, 0.037, 0.6728], ["Br", "4a", 0, 0.2905, 0.0157], ["Br", "4a", 0, 0.3157, 0.3126], ["Br", "4a", 0, 0.3507, 0.6775], ["Br", "4a", 0, 0.4931, 0.9176]], "relaxed_in": "r²SCAN+rVV10", "starting_structure": "a calculated one from the Alexandria database"}, "values": {"refractive_index_at_long_wavelengths": 1.86, "electronic_permittivity": 3.47, "refractive_index_at_589_nm": 1.92, "refractive_index_at_589_nm_by_polarisation": {"along a": 1.93, "along b": 1.94, "along c": 1.89}, "birefringence_at_long_wavelengths": 0.045, "birefringence_at_589_nm": 0.053, "abbe_number": 21, "onset_of_direct_absorption_at_1_per_μm_eV": 4.07, "onset_above_band_gap_eV": 0.25, "onset_of_direct_absorption_at_10_per_μm_eV": 4.89, "direct_absorption_at_589_nm_per_μm": 0, "efficiency_of_an_ideal_solar_cell_0.5_μm_thick_by_direct_absorption_percent": 0.0}, "ground_state": {"method": "r²SCAN+rVV10", "program": "dft", "energy_above_hull_meV_per_atom": 8, "magnetic_order": "none"}, "notes_on_the_results": {"notes": ["Every transition is moved up by 0.50 eV, which makes the least direct gap 3.90 eV, as in HSE06. The band gap in HSE06 is 3.83 eV, and without phonons nothing is absorbed between the two.", "The transition across r²SCAN+rVV10's least direct gap, at the zone-boundary point k = (0, 1, 0), is weak: its Kane energy 2|p|²/m is 0.42 eV, as a mean over polarisations (0.00 along a, 0.00 along b and 1.3 along c). The first transition at that point whose mean Kane energy is 1 eV or more lies 1.14 eV higher.", "Some polarisation reaches 1 per μm at 3.93 eV, and at 4.55 eV all of them do, a spread of 0.62 eV. By axis, it is first reached at 4.55 eV along a, 4.41 eV along b and 3.93 eV along c.", "Up to 11 eV, the mean ε₂, smoothed by 0.1 eV, has peaks of 4.9 at 5.4 eV, 5.1 at 6.0 eV and 4.2 at 8.8 eV.", "Spin–orbit coupling, which is left out, narrows the least direct gap by 0.52 eV, and may move the onsets by as much.", "The remaining notes are on the crystal's structure and ground state.", "The crystal's relaxation moved far from the starting structure."]}, "run_times": {"this_property": ["HSE06 single point with band energies (18 atoms, 10 k-points, bands at 5 k-points): 16 s on 16 vCPUs (AMD EPYC).", "r²SCAN+rVV10 single point with independent-particle optics (18 atoms, 24 k-points, 173 bands, k·p interpolation between the k-points): 69 s on 4 vCPUs (AMD EPYC).", "r²SCAN+rVV10 single point with independent-particle optics (18 atoms, 24 k-points, 1 k-point for the optics, 42 empty bands): 40 s on 4 vCPUs (AMD EPYC).", "Together these used 12 vCPU-minutes."]}}